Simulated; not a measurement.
{"formula": "K2MgHgF6", "space_group": "Fm-3m", "property": "Bader charges", "method": {"name": "r²SCAN, with Bader's analysis of the density", "program": "our DFT code", "known_error": "In our tests on over 100 crystals, our DFT code's and VASP's mean charges of an element differed by 0.01 e in the median, and by about 0.3 e at most, in perchlorates, where our DFT code's match a calculation with all the electrons."}, "notes": ["A Bader charge is not an oxidation state: in a salt it's usually smaller, and in an alloy it also counts how the atoms share the space.", "Our own script averages the atoms' charges, and gives any maximum of the density on a bond between two like atoms of a non-metal or metalloid to those atoms.", "The values leave out spin–orbit coupling.", "The remaining notes are on the crystal's structure and ground state.", "The gap of a halide in r²SCAN is typically 25 to 35% too narrow, by our tests.", "With spin–orbit coupling a gap in r²SCAN is usually too narrow, so it needn't be nearer the real one than the gap without."], "structure": {"cell": {"a": 8.477}, "sites": [["K", "8c", 0.25, 0.25, 0.25], ["Mg", "4a", 0, 0, 0], ["Hg", "4b", 0.5, 0.5, 0.5], ["F", "24e", 0.2323, 0, 0]], "relaxed_in": "r²SCAN", "starting_structure": "a calculated one from the Alexandria database"}, "values": {"mean_charges_e": {"K": 0.91, "Mg": 1.79, "Hg": 1.33, "F": -0.82}, "mean_basin_volumes_Å3": {"K": 19.7, "Mg": 4.4, "Hg": 17.1, "F": 15.2}}, "ground_state": {"method": "r²SCAN", "program": "our DFT code", "energy_above_hull_meV_per_atom": 29, "magnetic_order": "none"}, "run_times": {"this_property": ["Our DFT code, r²SCAN single point with Bader charges (10 atoms, 7×7×7 k-mesh): 12 s on 4 vCPUs (Intel Xeon)."]}}